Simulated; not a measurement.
{"formula": "K3TaPoSe3", "space_group": "R3m", "property": "refractive index and optical absorption", "method": {"name": "r²SCAN+rVV10 by independent particles, moved to HSE06's gap, without excitons, local fields, phonons or spin–orbit coupling", "program": "dft", "known_error": "In our tests on 54 crystals with direct gaps over 1.2 eV, it missed the refractive index measured below the gap by 3% on average, while Abbe numbers were about a quarter too high, and absorption near the edge was often only half the measured."}, "notes": ["The onsets share the error of HSE06's gap. We have no test against measurement on compounds of Po or At, and in our tests on 56 of Tl, Pb or Bi, HSE06 without spin–orbit coupling missed the measured gap by 0.5 eV on average, and was usually too wide.", "Coordinates of k are in the reciprocal axes of the conventional cell.", "The remaining notes are on the crystal's structure and ground state.", "Nearly all the compounds of Po from which the hull is built are copies of like elements' compounds, so a missing competing phase is likelier than usual.", "Without spin–orbit coupling, the gap in r²SCAN+rVV10 of a compound of Pb, Bi or Po can be far wider than the real one, as it is in PbTe and Bi₂Te₃.", "With spin–orbit coupling a gap in r²SCAN+rVV10 is usually too narrow, so it needn't be nearer the real one than the gap without."], "caution": "Some of these results are doubtful; see the notes after them.", "values": {"refractive_index_at_long_wavelengths": 2.24, "electronic_permittivity": 5.02, "refractive_index_at_589_nm": 2.47, "refractive_index_at_589_nm_by_polarisation": {"across c": 2.44, "along c": 2.53}, "birefringence_at_long_wavelengths": 0.036, "birefringence_at_589_nm": 0.093, "abbe_number": null, "onset_of_direct_absorption_at_1_per_μm_eV": 2.63, "onset_above_band_gap_eV": 0.0, "onset_of_direct_absorption_at_10_per_μm_eV": 2.84, "direct_absorption_at_589_nm_per_μm": 0, "efficiency_of_an_ideal_solar_cell_0.5_μm_thick_by_direct_absorption_percent": 10.0}, "structure": {"cell": {"a": 11.016, "c": 7.744}, "sites": [["K", "9b", 0.1506, 0.8494, 0], ["Ta", "3a", 0, 0, 0.6294], ["Po", "3a", 0, 0, 0.2729], ["Se", "9b", 0.2156, 0.7844, 0.4011]], "relaxed_in": "r²SCAN+rVV10", "starting_structure": "a guess, made by putting other elements into another crystal's structure, with its cell estimated from like compounds, by learned potentials and a fit to DFT's volumes"}, "ground_state": {"method": "r²SCAN+rVV10", "program": "dft", "energy_above_hull_meV_per_atom": 26, "magnetic_order": "none"}, "notes_on_the_results": {"notes": ["Every transition is moved up by 0.48 eV, which makes the least direct gap 2.63 eV, as in HSE06. That is also its band gap.", "The transition across r²SCAN+rVV10's least direct gap, at the zone-boundary point k = (0, 1, 0.5), is allowed: its Kane energy 2|p|²/m is 1.01 eV, as a mean over polarisations (0.57 across c and 1.9 along c). Several states lie at each end, and the Kane energy is summed over those at one end.", "Up to 10 eV, the mean ε₂, smoothed by 0.1 eV, has peaks of 4.9 at 3.4 eV, 7.0 at 4.4 eV, 6.8 at 5.1 eV and 5.7 at 7.0 eV.", "The mean index rises by 0.3170 from 656 to 486 nm, for an Abbe number of 4.6, which doesn't count, since the crystal absorbs at or near those wavelengths.", "Sunlight (AM1.5G) offers 4.7 mA/cm² above the band gap of 2.63 eV, of which a film 500 nm thick on a mirror, with no reflection at its front, absorbs 4.6. With only the radiative loss of a perfect absorber with that gap, a film's efficiency would be 10.0%.", "Spin–orbit coupling, which is left out, narrows the least direct gap by 0.46 eV, and may move the onsets by as much. A solar cell's efficiency could be far from this one."]}, "run_times": {"this_property": ["HSE06 single point with band energies (8 atoms, 28 k-points, bands at 2 k-points): 46 s on 16 vCPUs (Intel Xeon).", "r²SCAN+rVV10 single point with independent-particle optics, 2 runs (8 atoms, 4×4×4 k-mesh): 44 s (1 k-point for the optics, 22 empty bands) and 4.5 min (52 empty bands, k·p interpolation between the k-points) on 4 vCPUs (Intel Xeon).", "Together these used 33 vCPU-minutes."]}}